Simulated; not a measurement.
{"formula": "Yb2FeAl3", "space_group": "R-3m", "property": "Bader charges", "method": {"name": "r²SCAN, with Bader's analysis of the density", "program": "our DFT code", "known_error": "In our tests on over 100 crystals, our DFT code's and VASP's mean charges of an element differed by 0.01 e in the median, and by about 0.3 e at most, in perchlorates, where our DFT code's match a calculation with all the electrons."}, "notes": ["A Bader charge is not an oxidation state: in a salt it's usually smaller, and in an alloy it also counts how the atoms share the space.", "Our own script averages the atoms' charges, and gives any maximum of the density on a bond between two like atoms of a non-metal or metalloid to those atoms.", "Electrons between the atoms, as in an electride, count as an atom's unless the density has a maximum there.", "The values leave out spin–orbit coupling.", "The remaining notes are on the crystal's structure and ground state.", "r²SCAN binds trivalent Yb too weakly, by about 0.6 eV for each Yb atom beyond its usual error, and divalent YbCl₂ by 0.4, in our tests against measurement. It also puts Yb's filled 4f levels too high, which narrows the gap of a compound of divalent Yb or closes it. r²SCAN puts the magnetic metals Cr, Fe and Co too low in energy beside many of their compounds, so one that has been made can seem unstable, most of all where that element is among its competing phases.", "r²SCAN can give a metal moments that are too large, or that the real one lacks, and can choose the wrong order."], "caution": "The crystal's structure or ground state is in some doubt; see the notes after the results.", "values": {"mean_charges_e": {"Yb": 1.2, "Fe": -1.06, "Al": -0.44}, "mean_basin_volumes_Å3": {"Yb": 16.8, "Fe": 21.3, "Al": 19.8}}, "structure": {"cell": {"a": 5.526, "c": 12.956}, "sites": [["Yb", "6c", 0, 0, 0.3756], ["Fe", "3a", 0, 0, 0], ["Al", "9d", 0.5, 0, 0.5]], "relaxed_in": "r²SCAN", "starting_structure": "a guess, made by putting other elements into another crystal's structure, and relaxing or resizing it with learned potentials"}, "ground_state": {"method": "r²SCAN", "program": "our DFT code", "energy_above_hull_meV_per_atom": 9, "magnetic_order": "ferromagnetic"}, "notes_on_the_results": {"notes": ["The remaining notes are on the crystal's structure and ground state.", "Another structure of this formula, one built by analogy with a form of Tm₂FeAl₃, in space group P6_3/mmc, lies 8 meV per atom below the crystal.", "Spin–orbit coupling takes the ground state's density of states at the Fermi level from 0.77 to 1.52 per eV per atom. So large a change may come from a sharp peak, and is then unreliable."]}, "run_times": {"this_property": ["Our DFT code, r²SCAN single point with Bader charges (6 atoms, 1,024 k-points, spin-polarised): 38 s on 4 vCPUs (AMD EPYC)."]}}